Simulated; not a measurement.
{"formula": "BaGa4Se7", "space_group": "Pc", "property": "the gap in a hybrid whose share of exact exchange follows the crystal's screening", "method": {"name": "a dielectric-dependent hybrid, starting from the crystal as relaxed in r²SCAN+rVV10", "program": "dft", "run_in": "DD-r²SCANH with spin–orbit coupling", "in_general": "DD-r²SCANH is r²SCAN with a share 1/ε∞ of exact exchange at every range. Elements beyond Ni bring spin–orbit coupling, except beside some lanthanides. Zero-point motion, narrowing wide gaps by up to 1 eV, is omitted. Allowing for both, over 39 solids (Riemelmoser et al., 2026, Nat. Commun. 17, 8323) its mean error was 0.1 eV for gaps under 4.5 eV and 0.4 above. HSE06 rivals it only below 2 eV. The DFT code gives the permittivity and the levels, and our own scripts find the band edges among them.", "caveats": ["This hybrid has no fitted number, but its authors chose r²SCAN as its base by agreement with measured band gaps, and this crystal may have been among those compared."]}, "values": {"band_gap_by_DD-r²SCANH_in_eV": 2.93, "excess_of_the_least_direct_gap_over_the_band_gap_by_DD-r²SCANH_in_eV": 0, "electronic_permittivity_by_r²SCAN": 6.36}, "structure": {"cell": {"a": 7.648, "b": 6.523, "c": 14.711, "beta": 121.09}, "sites": [["Ba", "2a", 0, 0.1457, 0], ["Ga", "2a", 0.0737, 0.3431, 0.3194], ["Ga", "2a", 0.3287, 0.1359, 0.8219], ["Ga", "2a", 0.558, 0.3351, 0.3059], ["Ga", "2a", 0.5669, 0.4896, 0.0471], ["Se", "2a", 0.2387, 0.3928, 0.5048], ["Se", "2a", 0.2366, 0.481, 0.7373], ["Se", "2a", 0.4673, 0.0097, 0.2231], ["Se", "2a", 0.5622, 0.1339, 0.0082], ["Se", "2a", 0.7492, 0.4696, 0.7429], ["Se", "2a", 0.7826, 0.3514, 0.4929], ["Se", "2a", 0.9968, 0.0041, 0.7672]], "relaxed_in": "r²SCAN+rVV10", "starting_structure": "a measured one from the Crystallography Open Database"}, "notes_on_the_results": {"notes": ["The DFT code calculated the crystal as relaxed in r²SCAN+rVV10, with no atom moved, in the dielectric-dependent hybrid DD-r²SCANH, which here is r²SCAN with 15.7% exact exchange at every range.", "That share is the inverse of the electronic permittivity, which by perturbation theory in r²SCAN is 6.36, the mean of the principal values 6.20, 6.28 and 6.60.", "Band gap in DD-r²SCANH, with spin–orbit coupling: 2.93 eV, direct, at Γ. Without the coupling the band gap is 3.02 eV. The change that the coupling makes was found on a coarser k-mesh."]}, "run_times": {"this_calculation": ["r²SCAN DFPT permittivity and Born charges with their ground state (24 atoms, 24 k-points, further k-points of its own for the field's response): 6.2 min on 16 vCPUs (Intel Xeon).", "r²SCAN-based global hybrid single point with band energies (24 atoms, 18 k-points, bands at 7 k-points): 5.9 min on 32 vCPUs (Intel Xeon).", "r²SCAN-based global hybrid single point with band energies (24 atoms, 8 k-points, bands at 6 k-points): 4.5 min on 16 vCPUs (AMD EPYC).", "r²SCAN+SOC single point with band energies (24 atoms, 12 k-points, with a search for the band edges over many further k-points): 41 s on 16 vCPUs (AMD EPYC).", "r²SCAN-based global hybrid+SOC single point with band energies (24 atoms, 8 k-points, bands at 1 k-point): 90 min on 8 vCPUs (AMD EPYC).", "Together these used 18 vCPU-hours."]}}